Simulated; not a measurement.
{"formula": "Na6CdCl8", "space_group": "Fm-3m", "property": "point defect", "of": {"defect": "Li on Cd's site"}, "method": {"name": "HSE06 supercell at one k-point, with the atoms held where r²SCAN left them after a search in PBEsol, and corrected for its size", "program": "VASP 6.6.1, with our DFT code for the band gap and the permittivities, and pydefect 0.10.1 for the correction"}, "notes": ["Charges from +1 to −1 were calculated, in a supercell of 60 atoms whose images lie 11.2 Å apart. There, at one mean-value k-point, away from Γ, VASP relaxed eleven defect structures with PBEsol, and then, with r²SCAN, the best at each charge that the defect held. A relaxation stops, often at its first step in the second functional, once it is predicted to gain under 4 meV more in the first or 8 meV in the second, and that gain is counted. One that runs out of steps may have up to 50 meV left. The size correction (after Kumagai and Oba) uses a static permittivity of 5.4.", "This Li has no valence electron left to give once the defect's charge is −1, so at +1 the further holes are on the host's atoms. Only the nearest neighbours are listed, so longer bonds may be left out.", "The remaining notes are on the crystal's structure and ground state.", "The gap of a halide in r²SCAN is typically 25 to 35% too narrow, by our tests."], "caution": "Some of these results are doubtful; see the notes after them.", "values": {"host_band_gap_eV": 5.6, "stable_charges": [1, 0, -1], "transition_levels": [{"charges": "+1/0", "above_valence_band_eV": 0.55, "below_conduction_band_eV": 5.05}, {"charges": "0/-1", "above_valence_band_eV": 0.87, "below_conduction_band_eV": 4.72}]}, "structure": {"cell": {"a": 11.217}, "sites": [["Na", "24d", 0, 0.25, 0.25], ["Cd", "4a", 0, 0, 0], ["Cl", "8c", 0.25, 0.25, 0.25], ["Cl", "24e", 0.2361, 0, 0]], "relaxed_in": "r²SCAN", "starting_structure": "a calculated one from the Materials Project"}, "ground_state": {"method": "r²SCAN", "program": "our DFT code", "energy_above_hull_meV_per_atom": 0, "magnetic_order": "none"}, "notes_on_the_results": {"notes": ["VASP then ran HSE06 on three of the defect's structures and on the perfect cell, with the atoms held. Those are the states that were stable in r²SCAN or might become so, and the hybrid hasn't tested any other charge. The valence-band top is the perfect cell's highest level, moved by r²SCAN's step from its k-point to the true top, and the gap of 5.6 eV is HSE06's by our DFT code.", "As the Fermi level rises through the gap, the defect's charge goes from +1 to 0, then −1. (+1/0) lies 0.55 eV above the valence-band top and 5.05 eV below the conduction-band bottom. (0/−1) lies 0.87 eV above the valence-band top and 4.72 eV below the conduction-band bottom.", "Counting from the valence-band top, the study from r²SCAN's energies, in the same gap, has (+1/0) at 0.24 eV; (0/−1) at 0.90 eV.", "At a charge of −1, it has 6 Cl at 2.63 to 2.67 Å, where Cd had 6 Cl at 2.65 Å. At a charge of 0, with one unpaired electron and 98% of the atoms' spin on two Cl, it has 6 Cl at 2.42 to 2.74 Å, where Cd had 6 Cl at 2.65 Å, and lies 0.5 Å off the site. At a charge of +1, it has 4 Cl at 2.30 to 2.63 Å, where Cd had 6 Cl at 2.65 Å (of which 2 Cl are now 2.91 to 2.97 Å away), and lies 0.8 Å off the site, and 2 Cl atoms have moved 0.8 to 0.9 Å off their sites, and two Cl have formed a bond of 2.00 Å.", "In the study in r²SCAN, the last hole at a charge of +1 is bound hardly more deeply, if at all, than one that traps itself in the perfect crystal, which gains 0.76 eV with its self-interaction avoided. So it may belong or pass to the host, and that charge may not be stable. HSE06 often makes so wide a gap too narrow, by a few tenths of an eV or, in the widest, by over 2 eV, so levels may lie further from one edge or both than is given, and one just inside the true gap may be missed."], "on_the_method": {"known_error": "Only two deep acceptors' levels were checked, which were 0.06 and 0.13 eV deeper than measured."}}, "run_times": {"this_property": ["Our DFT code, r²SCAN single point (15 atoms, 3×3×3 k-mesh): 8 s on 4 vCPUs (AMD EPYC).", "Our DFT code, HSE06 single point (15 atoms, 16 k-points): 18 s on 16 vCPUs (AMD EPYC).", "Our DFT code, r²SCAN single point with band energies (15 atoms, 4×4×4 k-mesh, bands at 4 k-points): 8 s on 4 vCPUs (AMD EPYC).", "Our DFT code, r²SCAN DFPT Γ-point phonons, permittivity and Born charges with their ground state (15 atoms, 3×3×3 k-mesh, further k-points of its own for the field's response): 25 s on 16 vCPUs (AMD EPYC).", "pydefect, finite-size charge corrections, 13 runs: 2 to 3 s each on 4 vCPUs, summing to 31 s.", "Its runs, timed or not, include those on the perfect crystal, and the semilocal search for the defect's structures."]}}